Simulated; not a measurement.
{"formula": "DySBr", "space_group": "Pmmn", "property": "Seebeck coefficient against doping and temperature", "of": {"carriers": "electrons"}, "method": {"name": "Boltzmann equation at a constant relaxation time, on HSE06's bands without spin–orbit coupling, as our own script fitted them to its levels and r²SCAN's", "program": "Our DFT code and BoltzTraP2 26.3.1", "known_error": "In our only tests with gaps over 1 eV in r²SCAN, on three oxides and TiCoSb, whose gaps reach 2.2 eV, it fell short of all 14 measured coefficients, typically by a third. Those tests were with spin–orbit coupling."}, "notes": ["BoltzTraP2 interpolated the bands from 410 k-points that symmetry leaves distinct, and misses further points near the edges by about 2 meV.", "Each mass is that of one parabolic band with as many electrons and the same conductivity or Seebeck coefficient.", "The values without an axis are for grains of all orientations side by side.", "While one sign of carrier conducts, the coefficient depends on how the relaxation time changes with energy, and not on its length. The second set of values has scattering in proportion to the density of states, which in doped crystals missed measurements by more, nearly always falling short, and sometimes had the wrong sign.", "Doping only moves the Fermi level in the static crystal's bands, which is crude at 10²¹ per cm³. Phonon drag and polarons are left out, and whether the crystal can be so doped or so heated isn't calculated.", "The remaining notes are on the crystal's structure and ground state.", "Dy is calculated as trivalent, with its 4f electrons held in the core, so their moment and levels are left out. Its PAW file is pslibrary's, regenerated with an added f projector that was set by agreement with VASP.", "The gap in r²SCAN+rVV10 is usually too narrow, but the 4f levels that are left out, above all Pr's and Tb's, can really lie inside a wide gap, and make the real one narrower still."], "caution": "Some of these results are doubtful; see the notes after them.", "structure": {"origin_choice": 2, "cell": {"a": 4.049, "b": 5.351, "c": 7.995}, "sites": [["Dy", "2a", 0.25, 0.25, 0.1414], ["S", "2b", 0.25, 0.75, 0.0886], ["Br", "2b", 0.25, 0.75, 0.6163]], "relaxed_in": "r²SCAN+rVV10", "starting_structure": "a calculated one from the Materials Project"}, "values": {"net_doping_per_cm3": [1e+18, 1e+19, 1e+20, 1e+21], "seebeck_coefficient_microvolt_per_K": {"300 K": [-519, -329, -189, -92], "600 K": [-696, -500, -312, -152], "900 K": [-766, -568, -373, -189]}, "seebeck_coefficient_with_scattering_by_density_of_states_microvolt_per_K": {"300 K": [-405, -213, -49, -49], "600 K": [-546, -350, -169, -91], "900 K": [-645, -448, -260, -133]}, "seebeck_coefficient_by_axis_microvolt_per_K": {"a": {"300 K": [-510, -319, -176, -85], "600 K": [-681, -484, -297, -142], "900 K": [-752, -554, -359, -179]}, "b": {"300 K": [-574, -387, -251, -119], "600 K": [-758, -560, -367, -183], "900 K": [-810, -612, -414, -219]}, "c": {"300 K": [-505, -314, -170, -65], "600 K": [-657, -460, -272, -109], "900 K": [-715, -517, -321, -137]}}, "conductivity_over_relaxation_time_1e18_per_ohm_m_s": {"300 K": [0.038, 0.37, 3.3, 25], "600 K": [0.029, 0.28, 2.8, 25], "900 K": [0.026, 0.26, 2.6, 24]}, "conductivity_over_relaxation_time_by_axis_1e18_per_ohm_m_s": {"a": {"300 K": [0.063, 0.62, 5.2, 35], "600 K": [0.043, 0.43, 4.1, 34], "900 K": [0.036, 0.36, 3.6, 32]}, "b": {"300 K": [0.018, 0.18, 2.0, 25], "600 K": [0.024, 0.24, 2.4, 28], "900 K": [0.028, 0.28, 2.8, 30]}, "c": {"300 K": [0.031, 0.31, 2.6, 15], "600 K": [0.019, 0.19, 1.8, 13], "900 K": [0.014, 0.14, 1.4, 11]}}, "fermi_level_above_the_conduction_band_bottom_eV": {"300 K": [-0.08, -0.02, 0.06, 0.17], "600 K": [-0.25, -0.13, -0.01, 0.15], "900 K": [-0.45, -0.27, -0.09, 0.12]}, "conductivity_mass_in_electron_masses": {"300 K": [0.75, 0.76, 0.86, 1.1], "600 K": [0.99, 0.99, 1.0, 1.1], "900 K": [1.1, 1.1, 1.1, 1.2]}, "seebeck_mass_in_electron_masses": {"300 K": [1.2, 1.3, 1.9, 3.3], "600 K": [2.4, 2.4, 2.6, 3.1], "900 K": [2.8, 2.8, 2.8, 2.9]}, "highest_power_factor_over_relaxation_time_1e10_W_per_m_K2_s": {"300 K": 21, "600 K": 57, "900 K": 88}, "doping_at_that_power_factor_per_cm3": {"300 K": 9e+20, "600 K": 1e+21, "900 K": 1e+21}, "seebeck_coefficient_at_that_power_factor_microvolt_per_K": {"300 K": -97, "600 K": -152, "900 K": -189}, "with_a_coefficient_of_at_least_100_microvolt_per_K": {"highest_power_factor_over_relaxation_time_1e10_W_per_m_K2_s": {"300 K": 21}, "doping_at_that_power_factor_per_cm3": {"300 K": 8e+20}, "seebeck_coefficient_at_that_power_factor_microvolt_per_K": {"300 K": -100}}, "gap_of_these_bands_eV": 3.75}, "ground_state": {"method": "r²SCAN+rVV10", "program": "our DFT code", "energy_above_hull_meV_per_atom": 0, "magnetic_order_without_4f_moments": "none"}, "notes_on_the_results": {"notes": ["The bands are r²SCAN's, corrected by a fit to HSE06's own levels at 62 k-points. Near the edges the fit misses a point that is left out of it by about 1 meV, on average.", "The bands have a gap of 3.75 eV, against a gap of 3.17 eV in r²SCAN. The 4f electrons of Dy are held in the core. That leaves out their moments, which would scatter the carriers, and their levels, which may lie in the gap and trap them.", "Within 0.3 eV of their bottom, the conduction bands have minima at Γ (one valley) and at a point near k = (0.42, 0.1, 0) (4 valleys, 0.09 eV higher). Here k is in the reciprocal axes of the conventional cell. Valleys with a barrier of under 15 meV between them count as one.", "These bands leave out spin–orbit coupling, which our DFT code can't give with the PAW files that we made to hold 4f in the core. It would change the coefficient wherever it splits or moves a band's edge. In VASP's r²SCAN, the bands have a gap of 3.15 eV with it, and a gap of 3.21 eV without.", "The highest power factor is sought among the dopings of 10¹⁷ to 10²¹ per cm³ that give the coefficient the carriers' own sign, and leave the Fermi level within 0.5 eV of the gap. At 600 and 900 K it is still rising at one of those limits. At 300 K its coefficient is under 100 μV/K in size, so the carriers' own conduction of heat would leave a poor thermoelectric."]}, "run_times": {"this_property": ["Our DFT code, r²SCAN single point, 2 runs (6 atoms): 6 s (48 k-points) and 9 s (240 k-points) on 4 vCPUs (Intel Xeon).", "Our DFT code, r²SCAN single point with band energies, 9 runs (6 atoms, 48 k-points): from 5 s (bands at 4 k-points) to 22 s (bands at 84 k-points) on 4 vCPUs, summing to 82 s.", "Gaussian-process model of a hybrid's correction to the bands, 3 runs: 1 to 2 s each on 4 vCPUs (AMD EPYC), summing to 4 s.", "Our DFT code, HSE06 single point with band energies, 2 runs (6 atoms, 32 k-points, light settings): 69 s (bands at 28 k-points) and 74 s (bands at 20 k-points) on 16 vCPUs (AMD EPYC).", "BoltzTraP2, band interpolation and Boltzmann transport (6 atoms, 9 bands, 410 irreducible k-points): 18 s on 4 vCPUs (AMD EPYC).", "BoltzTraP2, band interpolation and search for valleys (6 atoms, 9 bands, 410 irreducible k-points): 15 s on 4 vCPUs (AMD EPYC).", "Together these used 47 vCPU-minutes."]}}